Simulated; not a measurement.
{"formula": "CoTa4Te4", "space_group": "Pbam", "property": "a calculation that gave no result", "of": {"calculation": "small strains"}, "method": {"name": "small strains, for the crystal as relaxed in r²SCAN+rVV10", "program": "The DFT code for the ground state"}, "caution": "The crystal's structure or ground state is in some doubt; see the notes after the results.", "structure": {"cell": {"a": 10.619, "b": 18.423, "c": 4.759}, "sites": [["Co", "4e", 0, 0, 0.2496], ["Ta", "4g", 0.102, 0.109, 0], ["Ta", "4g", 0.1907, 0.9408, 0], ["Ta", "4h", 0.063, 0.8814, 0.5], ["Ta", "4h", 0.2075, 0.0352, 0.5], ["Te", "4g", 0.1057, 0.7939, 0], ["Te", "4g", 0.1425, 0.5628, 0], ["Te", "4h", 0.169, 0.3977, 0.5], ["Te", "4h", 0.1753, 0.1881, 0.5]], "relaxed_in": "r²SCAN+rVV10", "starting_structure": "a calculated one from the Materials Project"}, "ground_state": {"method": "r²SCAN+rVV10", "program": "dft", "energy_above_hull_meV_per_atom": 0, "magnetic_order": "antiferromagnetic", "kind_of_order_is_decided_in_this_method": false}, "notes_on_the_results": {"notes": ["It was stopped before it finished.", "The remaining notes are on the crystal's structure and ground state.", "The magnetic order is undecided, since the lowest states are too close to rank with confidence. DFT often gives a metal weak moments that the real one lacks, so this one's may not be real.", "The moments vanish in a run with spin–orbit coupling, so the magnetic order that is given may exist only without it."]}, "run_times": {"this_calculation": ["r²SCAN+rVV10 relaxation in a fixed cell, 11 runs (72 atoms, 5×5×5 k-mesh, spin-polarised): from 8.5 min (3 steps) to 47 min (5 steps) on 32 vCPUs (Intel Xeon), summing to 4.2 h.", "r²SCAN+rVV10 relaxation in a fixed cell, 19 runs (72 atoms, 5×5×5 k-mesh, spin-polarised): from 2.1 h (7 steps) to 8.8 h (10 steps) on 32 vCPUs, summing to 90 h.", "r²SCAN+rVV10 relaxation in a fixed cell, with its SCF unconverged, 4 runs (72 atoms, 5×5×5 k-mesh, spin-polarised): from 2.3 h to 11 h (2 steps) on 32 vCPUs (Intel Xeon), summing to 24 h.", "r²SCAN+rVV10 single point (72 atoms, 5×5×5 k-mesh, spin-polarised): 11 min on 16 vCPUs (Intel Xeon).", "r²SCAN+rVV10 single point (72 atoms, 5×5×5 k-mesh, spin-polarised): 21 min on 32 vCPUs (Intel Xeon).", "Together these used 3783 vCPU-hours."]}}